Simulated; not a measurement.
{"formula": "Cs5I3Br2", "space_group": "C2/m", "property": "spin–orbit splittings at the band edges", "method": {"name": "r²SCAN with spin–orbit coupling", "program": "dft", "known_error": "In our tests on 11 semiconductors with no atom heavier than tellurium, r²SCAN's split-off energies were typically 5% under the measured ones (in Carrier and Wei, arXiv:cond-mat/0403409), while its gaps are usually too narrow, and its spin splittings have had only one test against measurement (Sakano et al., arXiv:1205.3005)."}, "notes": ["The bands, and so the gap, were made self-consistent with spin–orbit coupling, with no atom moved.", "The crystal has an inversion, which with time reversal keeps every level twofold, so no band's spins are split.", "The remaining notes are on the crystal's structure and ground state.", "The gap of a halide in r²SCAN+rVV10 is typically 25 to 35% too narrow, by our tests.", "With spin–orbit coupling a gap in r²SCAN+rVV10 is usually too narrow, so it needn't be nearer the real one than the gap without."], "structure": {"cell": {"a": 17.534, "b": 5.305, "c": 12.946, "beta": 119.46}, "sites": [["Cs", "2a", 0, 0, 0], ["Cs", "4i", 0.1949, 0, 0.8166], ["Cs", "4i", 0.4036, 0, 0.6122], ["I", "2c", 0, 0, 0.5], ["I", "4i", 0.2085, 0, 0.2973], ["Br", "4i", 0.4027, 0, 0.0937]], "relaxed_in": "r²SCAN+rVV10", "starting_structure": "a calculated one from the Alexandria database"}, "values": {"r²SCAN_gap_without_the_coupling_eV": 4.52, "r²SCAN_gap_with_the_coupling_eV": 4.22, "valence_top_at": "Γ", "conduction_bottom_at": "Γ", "valence_spin_splitting_meV": 0, "valence_spin_splitting_coefficient_α_eV_Å": 0, "conduction_spin_splitting_meV": 0, "conduction_spin_splitting_coefficient_α_eV_Å": 0}, "ground_state": {"method": "r²SCAN+rVV10", "program": "dft", "energy_above_hull_meV_per_atom": 46, "magnetic_order": "none"}, "notes_on_the_results": {"notes": ["Without the coupling, neither edge is a threefold level that lies clear of the other bands, so no split-off energy is given."]}, "run_times": {"this_property": ["r²SCAN single point (10 atoms, 24 k-points): 15 s on 4 vCPUs (Intel Xeon).", "r²SCAN single point (10 atoms, 108 k-points): 12 s on 16 vCPUs (Intel Xeon).", "r²SCAN single point with band energies (10 atoms, 24 k-points, bands at 61 k-points): 21 s on 16 vCPUs (Intel Xeon).", "r²SCAN single point with band energies (10 atoms, 24 k-points, bands at 5 k-points): 16 s on 4 vCPUs (Intel Xeon).", "r²SCAN+SOC single point with band energies (10 atoms, 24 k-points, with a search for the band edges over many further k-points): 30 s on 16 vCPUs (Intel Xeon).", "Together these used 19 vCPU-minutes."]}}